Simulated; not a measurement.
{"formula": "V(OH)Cl", "space_group": "R3m", "property": "Bader charges", "method": {"name": "r²SCAN+U+rVV10 (U = 1 eV on V), with Bader's analysis of the density", "program": "our DFT code", "known_error": "In our tests on over 100 crystals, our DFT code's and VASP's mean charges of an element differed by 0.01 e in the median, and by about 0.3 e at most, in perchlorates, where our DFT code's match a calculation with all the electrons."}, "notes": ["A Bader charge is not an oxidation state: in a salt it's usually smaller, and in an alloy it also counts how the atoms share the space.", "Our own script averages the atoms' charges, and gives any maximum of the density on a bond between two like atoms of a non-metal or metalloid to those atoms.", "The remaining notes are on the crystal's structure and ground state.", "In our tests on oxides, the gap in r²SCAN with a U missed measured ones by 0.5 eV on average, and was about as often too wide as too narrow.", "r²SCAN+U+rVV10 can choose the wrong magnetic order, or give one to a crystal that really has none."], "caution": "The crystal's structure or ground state is in some doubt; see the notes after the results.", "values": {"mean_charges_e": {"V": 1.5, "O": -1.33, "H": 0.59, "Cl": -0.75}, "mean_basin_volumes_Å3": {"V": 10.8, "O": 15.1, "H": 2.3, "Cl": 24.0}}, "structure": {"cell": {"a": 3.378, "c": 15.843}, "sites": [["V", "3a", 0, 0, 0], ["O", "3a", 0, 0, 0.2751], ["H", "3a", 0, 0, 0.2141], ["Cl", "3a", 0, 0, 0.765]], "relaxed_in": "r²SCAN+U+rVV10 (U = 1 eV on V)", "starting_structure": "a calculated one from the Alexandria database"}, "ground_state": {"method": "r²SCAN+U+rVV10", "program": "our DFT code", "energy_above_hull_meV_per_atom": 42, "magnetic_order": "antiferromagnetic"}, "notes_on_the_results": {"notes": ["The remaining notes are on the crystal's structure and ground state.", "A non-collinear magnetic order, of which none was calculated, is likely to be lower.", "In its magnetic order, a distortion strains the crystal by up to 0.5% and shifts atoms by up to 0.04 Å, which is averaged out in the structure that is given."]}, "run_times": {"this_property": ["Our DFT code, r²SCAN+U+rVV10 single point with Bader charges (16 atoms, 216 k-points, spin-polarised): 19 s on 16 vCPUs (AMD EPYC)."]}}